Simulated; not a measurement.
{"formula": "C17H9ClO3", "space_group": "P-1", "property": "electric field gradients and quadrupole couplings", "method": {"name": "r²SCAN+rVV10", "program": "dft", "known_error": "In our tests on 74 crystals, 83 quadrupole couplings of various elements lay typically 10% from the measured ones, and within 25% four times in five, though small ones can be far off."}, "notes": ["The gradients are for atoms at rest. Vzz is the tensor's principal value of largest size. A coupling is the size of eQVzz/h, for the isotope's tabulated quadrupole moment Q (Stone, IAEA, INDC(NDS)-0833, 2021). A site's number counts its element's sites in the structure's order.", "Our tests had no ²H. Where water or a CH₃, NH₃ or NH₄ group turns, a measured coupling is an average, and can be far smaller.", "The remaining notes are on the crystal's structure and ground state.", "In a crystal of molecules, the gap in r²SCAN+rVV10 was typically 35 to 45% narrower than by G₀W₀ in our tests."], "caution": "Some of these results are doubtful; see the notes after them.", "structure": {"cell": {"a": 8.178, "b": 8.544, "c": 10.671, "alpha": 68.53, "beta": 78.45, "gamma": 68.15}, "sites": [["C", "2i", 0.0251, 0.0719, 0.2507], ["C", "2i", 0.0737, 0.1997, 0.5385], ["C", "2i", 0.0952, 0.8088, 0.4494], ["C", "2i", 0.143, 0.944, 0.3449], ["C", "2i", 0.1416, 0.9401, 0.7358], ["C", "2i", 0.1791, 0.7219, 0.0686], ["C", "2i", 0.1923, 0.0732, 0.6328], ["C", "2i", 0.2113, 0.5604, 0.0573], ["C", "2i", 0.2366, 0.8578, 0.9613], ["C", "2i", 0.2957, 0.8253, 0.8225], ["C", "2i", 0.302, 0.5098, 0.9401], ["C", "2i", 0.3439, 0.3355, 0.9397], ["C", "2i", 0.352, 0.6349, 0.8258], ["C", "2i", 0.3757, 0.0476, 0.6462], ["C", "2i", 0.4322, 0.2872, 0.8274], ["C", "2i", 0.4401, 0.5866, 0.7134], ["C", "2i", 0.4796, 0.4129, 0.7143], ["H", "2i", 0.0635, 0.1755, 0.1691], ["H", "2i", 0.1174, 0.7529, 0.1603], ["H", "2i", 0.1721, 0.459, 0.1411], ["H", "2i", 0.188, 0.7117, 0.523], ["H", "2i", 0.2749, 0.9488, 0.3396], ["H", "2i", 0.3074, 0.2373, 0.028], ["H", "2i", 0.4631, 0.1518, 0.8293], ["H", "2i", 0.4788, 0.6833, 0.6252], ["H", "2i", 0.4531, 0.6241, 0.374], ["O", "2i", 0.2321, 0.9969, 0.971], ["O", "2i", 0.433, 0.9012, 0.7561], ["O", "2i", 0.4719, 0.1308, 0.5793], ["Cl", "2i", 0.1363, 0.3615, 0.4065]], "relaxed_in": "r²SCAN+rVV10", "starting_structure": "a measured one from the Crystallography Open Database"}, "values": {"sites": {"C1": {"Vzz_1e21_V_per_m2": 2.6, "asymmetry": 0.13}, "C2": {"Vzz_1e21_V_per_m2": -3.4, "asymmetry": 0.47}, "C3": {"Vzz_1e21_V_per_m2": 2.47, "asymmetry": 0.3}, "C4": {"Vzz_1e21_V_per_m2": 3.72, "asymmetry": 0.22}, "C5": {"Vzz_1e21_V_per_m2": 2.63, "asymmetry": 0.74}, "C6": {"Vzz_1e21_V_per_m2": 2.26, "asymmetry": 0.57}, "C7": {"Vzz_1e21_V_per_m2": 1.47, "asymmetry": 0.62}, "C8": {"Vzz_1e21_V_per_m2": 4.2, "asymmetry": 0.27}, "C9": {"Vzz_1e21_V_per_m2": 4.3, "asymmetry": 0.27}, "C10": {"Vzz_1e21_V_per_m2": 3.87, "asymmetry": 0.08}, "C11": {"Vzz_1e21_V_per_m2": 2.47, "asymmetry": 0.31}, "C12": {"Vzz_1e21_V_per_m2": 3.19, "asymmetry": 0.2}, "C13": {"Vzz_1e21_V_per_m2": 2.15, "asymmetry": 0.89}, "C14": {"Vzz_1e21_V_per_m2": -3.49, "asymmetry": 0.72}, "C15": {"Vzz_1e21_V_per_m2": 3.35, "asymmetry": 0.03}, "C16": {"Vzz_1e21_V_per_m2": 3.18, "asymmetry": 0.14}, "C17": {"Vzz_1e21_V_per_m2": 3.31, "asymmetry": 0.08}, "H1": {"Vzz_1e21_V_per_m2": 2.91, "asymmetry": 0.08, "isotope": "2H", "quadrupole_coupling_size_MHz": 0.201, "highest_NQR_line_MHz": 0.155}, "H2": {"Vzz_1e21_V_per_m2": 2.88, "asymmetry": 0.07, "isotope": "2H", "quadrupole_coupling_size_MHz": 0.199, "highest_NQR_line_MHz": 0.153}, "H3": {"Vzz_1e21_V_per_m2": 2.8, "asymmetry": 0.05, "isotope": "2H", "quadrupole_coupling_size_MHz": 0.194, "highest_NQR_line_MHz": 0.148}, "H4": {"Vzz_1e21_V_per_m2": 2.85, "asymmetry": 0.07, "isotope": "2H", "quadrupole_coupling_size_MHz": 0.197, "highest_NQR_line_MHz": 0.151}, "H5": {"Vzz_1e21_V_per_m2": 2.71, "asymmetry": 0.05, "isotope": "2H", "quadrupole_coupling_size_MHz": 0.187, "highest_NQR_line_MHz": 0.143}, "H6": {"Vzz_1e21_V_per_m2": 2.88, "asymmetry": 0.06, "isotope": "2H", "quadrupole_coupling_size_MHz": 0.199, "highest_NQR_line_MHz": 0.152}, "H7": {"Vzz_1e21_V_per_m2": 2.88, "asymmetry": 0.05, "isotope": "2H", "quadrupole_coupling_size_MHz": 0.199, "highest_NQR_line_MHz": 0.152}, "H8": {"Vzz_1e21_V_per_m2": 2.73, "asymmetry": 0.07, "isotope": "2H", "quadrupole_coupling_size_MHz": 0.188, "highest_NQR_line_MHz": 0.144}, "H9": {"Vzz_1e21_V_per_m2": 2.91, "asymmetry": 0.05, "isotope": "2H", "quadrupole_coupling_size_MHz": 0.201, "highest_NQR_line_MHz": 0.153}, "O1": {"Vzz_1e21_V_per_m2": -17.2, "asymmetry": 0.25, "isotope": "17O", "quadrupole_coupling_size_MHz": 10.6, "highest_NQR_line_MHz": 3.15}, "O2": {"Vzz_1e21_V_per_m2": 15.7, "asymmetry": 0.56, "isotope": "17O", "quadrupole_coupling_size_MHz": 9.71, "highest_NQR_line_MHz": 2.76}, "O3": {"Vzz_1e21_V_per_m2": -13.9, "asymmetry": 0.11, "isotope": "17O", "quadrupole_coupling_size_MHz": 8.6, "highest_NQR_line_MHz": 2.58}, "Cl": {"Vzz_1e21_V_per_m2": 35.8, "asymmetry": 0.18, "Vzz_axis": "towards a neighbouring C", "isotope": "35Cl", "quadrupole_coupling_size_MHz": 70.6, "highest_NQR_line_MHz": 35.5}}}, "ground_state": {"method": "r²SCAN+rVV10", "program": "dft", "energy_above_hull_meV_per_atom": 265, "magnetic_order": "none"}, "notes_on_the_results": {"notes": ["By Löwdin's projections, Cl's p orbital along the axis of Vzz holds 1.26 electrons, and the two across it 1.93 each on average. These counts move charge from anions to cations, so they compare only between sites with like neighbours, and to about 0.03 electron. In our tests such counts followed large changes of a gradient, but not always those of about 10%.", "Where the asymmetry is near 1, Vzz's sign and axis say little."]}, "run_times": {"this_property": ["r²SCAN+rVV10 single point with electric field gradients (60 atoms, 75 k-points): 18 s on 16 vCPUs (AMD EPYC).", "r²SCAN+rVV10 single point (60 atoms, 75 k-points): 70 s on 16 vCPUs (Intel Xeon).", "Together these used 23 vCPU-minutes."]}}